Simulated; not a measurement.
{"material": "amorphous Sn₅₁Zn₄₉ oxide", "family": "amorphous oxide semiconductors", "design": {"base": "Zn", "second": "Sn", "second_percent": 51, "third": null, "third_percent": 0, "fourth": null, "fourth_percent": 0}, "nominal_atomic_percent": {"O": 60.16, "Sn": 20.32, "Zn": 19.52}, "method": "The learned potential PET-MAD-S 1.6 cooled 6 melts of about 98 atoms (starting temperature 3300 to 3700 K) at 73 to 82 K/ps, with its pressure corrected to DFT's, to 45% of their starting temperature, and then to 300 K in a few ps. r²SCAN+rVV10 then relaxed each glass's atoms and volume at 0 K. Springs kept the hot anions from pairing. So fast a quench leaves more disorder than a real glass has, and the composition may really crystallise or unmix. VASP then calculated the cells in r²SCAN+rVV10 at one k-point, without spin. A cell counts as relaxed if no force is over 0.15 eV/Å. A learned potential proposes how the ions follow a strain or a field, and directions in which it slides are pinned. That can leave one cell's modulus a fifth too high. The moduli are Voigt's averages, an upper bound. Neighbours are counted within 1.32 times the cation's usual distance to its three nearest anions, and their means are over the cations. The mean bond length averages each kind of bond's median. The formation energy is from the elements' crystals and molecules, whose runs had their own cutoff and k-meshes, with no correction. The electrons' responses are plain r²SCAN's. ε∞ is from our DFT code, by perturbation theory on a 3×3×3 mesh, with the cells as VASP had relaxed them. The ions' part of κ is VASP's, with Born charges from a finite field at one k-point. The spectrum is VASP's, of independent electrons on a 3×3×3 mesh, with the empty bands raised by HSE06's shift. Tauc's line is fitted where α is 30,000 to 200,000 per cm, and no gap is given where it ends well below the cells' lowest transitions. The index is at 633 nm, from our DFT code's ε∞, with that spectrum's dispersion.", "check_against_measurements": {"summary": "Against measurements on dense films and bulk glasses of oxides and oxynitrides, this method's mean error, and its root-mean-square error in a change, were: density 1% low and 5% (45 cases); Young's modulus 18% low and 21% (29 cases); index 1% high and 3% (34 cases); dielectric constant κ 3% low and 37% (76 cases); Tauc gap 13% low and 23% (31 cases, and 1 with no value). Over amorphous materials of all sorts, they were 1% high and 2% for 50 bond lengths, and 1% high and 13% for 53 coordination numbers. No formation energy or thermal conductivity was compared. Those cases had ε∞ from VASP's finite field at one k-point, so the index and κ with our DFT code's ε∞ haven't been compared with measurements.", "properties": {"density": {"bar": "met", "least_change_taken_as_resolved": "12%"}, "Young's modulus": {"bar": "missed, with an error in a change of 21% (23% among films), against a bar of 11% and 64% for predicting no change", "least_change_taken_as_resolved": "26%"}, "refractive index": {"bar": "missed, with an error in a change of 4.1% among films, against a bar of 3.5% and 19% for predicting no change", "least_change_taken_as_resolved": "7%"}, "dielectric constant κ": {"bar": "missed, with an error in a change of 37% (45% among films), against a bar of 15% and 90% for predicting no change", "least_change_taken_as_resolved": "57%"}, "mean bond length": {"bar": "missed, with an error in a change of 2.7% among films, against a bar of 2% and 22% for predicting no change", "least_change_taken_as_resolved": "4%"}, "mean coordination number": {"bar": "missed, with an error in a change of 13% (15% among films), against a bar of 10% and 69% for predicting no change", "least_change_taken_as_resolved": "17%"}}}, "density_g_per_cm3": {"mean": 6.229, "standard_error": 0.02, "cells": 6}, "youngs_modulus_gpa": {"mean": 118.491, "standard_error": 2.224, "cells": 6}, "refractive_index": {"mean": 2.116, "standard_error": 0.007, "cells": 4}, "static_dielectric_constant": {"mean": 13.791, "standard_error": 0.247, "cells": 4}, "mean_coordination": {"mean": 5.149, "standard_error": 0.033, "cells": 6}, "mean_bond_length_angstrom": {"mean": 2.038, "standard_error": 0.002, "cells": 6}, "formation_energy_ev_per_atom": {"mean": -1.693, "standard_error": 0.003, "cells": 6}, "reuss_lower_bound_on_youngs_modulus_gpa": 106.398, "neighbours": {"O": {"Sn": {"number": 1.972, "median_distance_angstrom": 2.066}, "Zn": {"number": 1.437, "median_distance_angstrom": 1.999}}, "Sn": {"O": {"number": 5.833, "median_distance_angstrom": 2.066}}, "Zn": {"O": {"number": 4.435, "median_distance_angstrom": 1.999}}}, "notes_on_the_results": {"remarks": ["HSE06's highest filled and lowest empty levels at Γ, which may be a defect's, lie 2.28, 2.42, 2.31, 2.37 eV apart in the cells. It puts the six levels on each side of the gap 1.20 eV further apart, on average, than r²SCAN does.", "No Tauc gap is given, since the fitted line ends below the cells' lowest transitions.", "The cells' own indices are 2.136, 2.116, 2.109, 2.105, and those cells' mean density is 6.215 g/cm³."]}, "run_times": ["r²SCAN response to a field in our DFT code, 4 runs (98 to 100 atoms): 26 to 33 s each on one H100."]}